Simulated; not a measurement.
{"series": "Guests making the same hops into vacancies of amorphous Ru₅₀Zr₅₀, in which only the guest changes", "guest": "Be", "host": "amorphous Ru₅₀Zr₅₀", "what": "One Be atom on a site of Ru or Zr, hopping into a vacancy of that site's element beside it. A real glass needn't diffuse by vacancies, which can close up, above all when it's warm.", "method": "Plane-wave PAW DFT in our DFT code, in neutral cells at the host's own lattice, with a Gaussian smearing of 0.1 eV and no vibrational terms. r²SCAN relaxed the atoms to about 0.025 eV/Å, and ran climbing-image elastic bands to 0.06, at the one k-point (¼, ¼, ¼) and without the program's default test that a top has only one unstable direction. Its energies are single points with a search for lower electronic states, on a shifted 2×2×2 mesh, with a smooth cutoff centred on 510 eV, and are extrapolated to no smearing. PBEsol and RPBE have the same structures, scaled to the host's volume in that functional, with no relaxation or search of their own, so a very low barrier can come out negative. They start from r²SCAN's state, or for a foreign guest from V to Ni afresh, with a moment on it.", "search": "The learned potential PET-MAD-S 1.6 tried 24 random vacancies, each with up to three of its nearest like atoms. 14 stayed open at both ends of a hop with a barrier, and each took its easiest such hop. r²SCAN ran 12 of them for the host's own atom, and these are among those that it confirmed. So they aren't a fair sample of all its sites, and probably favour that atom over a guest. A guest starts from that atom's band. The potential also relaxed three bowed paths for it, and r²SCAN ran the lowest that went another way, if that was about as low. Other neighbours' hops, and the vacancy's way back round the guest, weren't tried.", "definitions": "The substitution energy is that of exchanging a host atom for the guest, with both elements as reservoirs. It and the binding count from any lower state to which the host relaxed once its atom was put back (host_settled_by_eV). A vacancy's formation energy is against its own element too. The binding is positive where the guest makes the vacancy cheaper to form. The barrier is the path's top over its start. The activation over the host's own atom is the guest's barrier, less that atom's on the same hop and less the binding. An element's reference is its crystal, relaxed in each functional: hexagonal close-packed Be; hexagonal close-packed Ru; hexagonal close-packed Zr. A rate is (kT/h) exp(−barrier/kT), with that prefactor assumed, for a guest that is already at the start. It ignores the hop back, and so is no rate of diffusion. Neighbours lie within 0.45 Å of the sum of the two covalent radii. Charges and volumes are Bader's, and are null where the program warned of unstable basins at or beside the guest, and for Be, whose charges proved erratic. Moments are Hirshfeld's, and in a host that is otherwise no magnet a small one on the cell alone may be an artefact. atoms_near lists those within 3.6 Å of the guest, by their x, y and z from it in Å. band is at the one k-point, and gives each image's distance of the guest from its start in Å, and its energy in eV. Of the other bands, an unfinished one was usually stopped as too high, so its top is no saddle, and one to no well ends under 0.05 eV below its top. band's_warnings are the program's own codes. estimated_change_at_a_relaxed_volume_eV comes from the pressures and the bulk modulus, and isn't included in any value.", "lab_check": "This missed its check. In 14 cases in glasses of metals alone, changes between guests in the main method's mean activation over the host's own atom were set against those in measured activation energies of diffusion (Hahn et al., 1987; Dörner and Mehrer, 1991; Sharma et al., 1994; Faupel et al., 2003). They were off by a mean of 0.28 eV, or 99% of their measured size, and 3 of the 6 over 0.3 eV had the right sign. No barrier, binding, substitution energy or vacancy's energy was checked by itself.", "known_errors": "Sites differ, and one guest's barriers in one host scatter by a median 60% of their mean. A missed path leaves a barrier too high. Twice as many bowed paths from another seed moved 48 barriers by a mean of 0.000 eV (0.0% of their mean size). Going from the one k-point to the mesh moved 1309 barriers of voids and vacancies by a mean of 0.05 eV (5% of their mean size), and a 3×3×3 mesh then moved 16 voids' barriers by a mean of 0.02 eV (1% of their mean size). VASP's r²SCAN, on the same structures, differed from 23 barriers by a mean of 0.005 eV (0.5% of their mean size). The test of a top's order left 13 voids' barriers unchanged, 12 of them in metallic glasses. Three more, in trial cells of nitrides, gave no comparison, as the repeat found a lower start. No larger cell was tried.", "the_host": {"cells": "3 periodic cells with no surface, chosen from four or five for a low energy and no strong Bragg peak, though so small a cell can be partly ordered or demixed. Learned potentials quenched them from the melt (NEP89, under 1 GPa, at about 7 and 30 K/ps; PET-MAD-S 1.6 at about 50 K/ps). The learned PET-MAD-S 1.6 annealed each briefly and kept whichever of 570 or more local disturbances, swaps of unlike atoms among them, lowered it, and r²SCAN relaxed it to about zero stress. Such a glass can still settle further, and a deposited film can be more porous, less pure or crystalline.", "atoms_in_a_cell": {"Ru": 50, "Zr": 50}, "in_r²SCAN_without_spin": {"density_g_cm3": 8.82, "one_cell's_rough_bulk_modulus_GPa": 170, "states_at_the_Fermi_level_per_eV_and_atom": 0.71}}, "over_the_hops": {"on_Ru_sites": {"substitution_energy_eV": {"count": 3, "mean": {"r²SCAN": 0.34, "PBEsol": 0.3, "RPBE": 0.33}, "r²SCAN's_range": [-0.01, 0.68], "r²SCAN's_standard_error": 0.2, "methods'_agreement_beyond_0.05_eV": {"on_each_member's_sign": {"agree": 2, "disagree": 0, "too_close_to_tell": 1}, "on_each_pair's_order": {"agree": 3, "disagree": 0}}}, "binding_to_the_vacancy_eV": {"count": 3, "mean": {"r²SCAN": -0.19, "PBEsol": -0.17, "RPBE": -0.16}, "r²SCAN's_range": [-0.4, -0.06], "r²SCAN's_standard_error": 0.11, "methods'_agreement_beyond_0.05_eV": {"on_each_member's_sign": {"agree": 2, "disagree": 0, "too_close_to_tell": 1}, "on_each_pair's_order": {"agree": 2, "disagree": 0, "too_close_to_tell": 1}}}, "barrier_eV": {"count": 3, "mean": {"r²SCAN": 1.4, "PBEsol": 1.33, "RPBE": 1.28}, "r²SCAN's_range": [0.9, 2.05], "r²SCAN's_standard_error": 0.34, "methods'_agreement_beyond_0.05_eV": {"on_each_member's_sign": {"agree": 3, "disagree": 0}, "on_each_pair's_order": {"agree": 3, "disagree": 0}}}, "activation_over_the_host's_own_atom_eV": {"count": 3, "mean": {"r²SCAN": 0.59, "PBEsol": 0.48, "RPBE": 0.5}, "r²SCAN's_range": [0.47, 0.65], "r²SCAN's_standard_error": 0.06, "methods'_agreement_beyond_0.05_eV": {"on_each_member's_sign": {"agree": 3, "disagree": 0}, "on_each_pair's_order": {"agree": 2, "disagree": 0, "too_close_to_tell": 1}}}}, "on_Zr_sites": {"substitution_energy_eV": {"count": 1, "mean": {"r²SCAN": 1.79, "PBEsol": 1.78, "RPBE": 1.68}, "methods'_agreement_beyond_0.05_eV": {"on_each_member's_sign": {"agree": 1, "disagree": 0}}}, "binding_to_the_vacancy_eV": {"count": 1, "mean": {"r²SCAN": -0.16, "PBEsol": -0.11, "RPBE": -0.14}, "methods'_agreement_beyond_0.05_eV": {"on_each_member's_sign": {"agree": 1, "disagree": 0}}}, "barrier_eV": {"count": 1, "mean": {"r²SCAN": 0.23, "PBEsol": 0.23, "RPBE": 0.22}, "methods'_agreement_beyond_0.05_eV": {"on_each_member's_sign": {"agree": 1, "disagree": 0}}}, "activation_over_the_host's_own_atom_eV": {"count": 1, "mean": {"r²SCAN": 0.05, "PBEsol": 0.02, "RPBE": 0.03}, "methods'_agreement_beyond_0.05_eV": {"on_each_member's_sign": {"agree": 0, "disagree": 0, "too_close_to_tell": 1}}}}}, "hops": [{"hop": 1, "cell": 1, "between_sites_of": "Ru", "barrier_eV": {"r²SCAN": 0.9, "PBEsol": 0.86, "RPBE": 0.85}, "end_over_start_eV": {"r²SCAN": 0.44, "PBEsol": 0.49, "RPBE": 0.43}, "substitution_energy_eV": {"r²SCAN": -0.01, "PBEsol": -0.04, "RPBE": 0.02}, "binding_to_the_vacancy_eV": {"r²SCAN": -0.1, "PBEsol": -0.08, "RPBE": -0.06}, "activation_over_the_host's_own_atom_eV": {"r²SCAN": 0.47, "PBEsol": 0.38, "RPBE": 0.41}, "barrier_of_the_host's_own_atom_eV": {"r²SCAN": 0.53, "PBEsol": 0.56, "RPBE": 0.5}, "vacancy's_formation_energy_with_no_guest_eV": {"r²SCAN": 1.42, "PBEsol": 1.46, "RPBE": 1.37}, "log10_of_the_hop's_rate_per_s": {"100 °C": {"r²SCAN": 0.7, "PBEsol": 1.3, "RPBE": 1.4, "spread": 0.7}, "400 °C": {"r²SCAN": 6.4, "PBEsol": 6.7, "RPBE": 6.8, "spread": 0.4}}, "in_r²SCAN": {"with_no_vacancy": {"distance_from_the_site_Å": 0.3, "neighbours": {"Ru": {"count": 3, "shortest_Å": 2.43, "mean_Å": 2.52}, "Zr": {"count": 6, "shortest_Å": 2.79, "mean_Å": 2.93}}, "charge_e": null, "moment_μB": 0.0}, "at_the_start": {"neighbours": {"Ru": {"count": 3, "shortest_Å": 2.41, "mean_Å": 2.46}, "Zr": {"count": 5, "shortest_Å": 2.67, "mean_Å": 2.88}}, "charge_e": null, "moment_μB": 0.0, "atoms_near": "Ru -2.31 -0.66 -0.19; Ru 1.83 -1.12 1.19; Ru -1.59 1.79 -0.76; Zr -0.77 -2.04 1.54; Zr 1.08 2.39 -1.13; Zr 1.38 1.61 1.92; Zr -0.96 -0.01 -2.83; Zr -0.39 -2.59 -1.46; Zr -2.23 0.66 2.19; Ru 0.03 -0.23 3.37; Zr 2.66 -1.65 -1.34"}, "at_the_top": {"neighbours": {"Ru": {"count": 1, "shortest_Å": 2.31, "mean_Å": 2.31}, "Zr": {"count": 4, "shortest_Å": 2.63, "mean_Å": 2.79}}, "charge_e": null, "moment_μB": 0.0, "atoms_near": "Ru 0.37 -1.45 1.76; Zr 1.20 -2.19 -0.82; Zr -0.93 2.48 -0.53; Zr -0.43 1.32 2.48; Zr 0.20 0.21 -2.96; Zr 2.54 0.27 1.94; Zr -2.73 -0.21 -1.98; Zr 3.09 0.40 -1.41; Ru 1.29 2.71 -1.75; Ru 0.92 3.19 1.17; Zr -1.97 -2.83 -0.88"}, "moving_most_across_the_top": "the guest", "at_the_end": {"neighbours": {"Ru": {"count": 3, "shortest_Å": 2.33, "mean_Å": 2.4}, "Zr": {"count": 6, "shortest_Å": 2.58, "mean_Å": 2.82}}, "charge_e": null, "moment_μB": 0.0}, "jump_Å": 3.47, "neighbours_left_behind": 6, "other_atoms_that_moved_over_1_Å": [], "band": [[0.0, 0.0], [0.1, 0.05], [0.5, 0.22], [1.1, 0.67], [1.8, 0.96], [2.3, 0.78], [2.9, 0.58], [3.2, 0.49], [3.4, 0.41], [3.5, 0.36]], "moved_with_spin": false, "rise_in_the_cell's_pressure_from_start_to_top_GPa": -0.02, "estimated_change_at_a_relaxed_volume_eV": {"barrier": 0.0}}}, {"hop": 2, "cell": 1, "between_sites_of": "Ru", "barrier_eV": {"r²SCAN": 1.26, "PBEsol": 1.16, "RPBE": 1.13}, "end_over_start_eV": {"r²SCAN": 0.54, "PBEsol": 0.47, "RPBE": 0.48}, "substitution_energy_eV": {"r²SCAN": 0.35, "PBEsol": 0.32, "RPBE": 0.33}, "binding_to_the_vacancy_eV": {"r²SCAN": -0.4, "PBEsol": -0.39, "RPBE": -0.39}, "activation_over_the_host's_own_atom_eV": {"r²SCAN": 0.65, "PBEsol": 0.54, "RPBE": 0.57}, "barrier_of_the_host's_own_atom_eV": {"r²SCAN": 1.02, "PBEsol": 1.01}, "vacancy's_formation_energy_with_no_guest_eV": {"r²SCAN": 0.53, "PBEsol": 0.53, "RPBE": 0.5}, "log10_of_the_hop's_rate_per_s": {"100 °C": {"r²SCAN": -4.1, "PBEsol": -2.8, "RPBE": -2.4, "spread": 1.7}, "400 °C": {"r²SCAN": 3.7, "PBEsol": 4.4, "RPBE": 4.7, "spread": 1.0}}, "in_r²SCAN": {"with_no_vacancy": {"distance_from_the_site_Å": 0.3, "neighbours": {"Ru": {"count": 3, "shortest_Å": 2.41, "mean_Å": 2.55}, "Zr": {"count": 7, "shortest_Å": 2.58, "mean_Å": 2.83}}, "charge_e": null, "moment_μB": 0.0}, "at_the_start": {"neighbours": {"Ru": {"count": 2, "shortest_Å": 2.52, "mean_Å": 2.56}, "Zr": {"count": 7, "shortest_Å": 2.63, "mean_Å": 2.82}}, "charge_e": null, "moment_μB": 0.0, "atoms_near": "Ru 1.92 -1.59 -0.40; Ru 0.48 1.86 1.73; Zr 1.95 1.74 -0.34; Zr -0.61 -2.64 0.38; Zr -1.62 0.14 2.25; Zr 1.76 -0.80 1.99; Zr 1.00 -0.78 -2.62; Zr -1.63 2.44 -0.35; Zr -2.57 -0.52 -1.42"}, "at_the_top": {"neighbours": {"Zr": {"count": 5, "shortest_Å": 2.66, "mean_Å": 2.74}}, "charge_e": null, "moment_μB": 0.0, "atoms_near": "Zr -1.23 2.13 1.01; Zr -2.31 -1.28 -0.35; Zr 2.36 0.85 0.93; Zr 1.72 -1.53 -1.44; Zr -0.84 0.57 -2.79; Zr 0.13 -2.99 1.22; Ru -2.89 1.21 -0.92; Zr -0.96 -0.34 3.19; Ru 1.02 1.42 3.00; Zr 2.26 1.68 -2.22"}, "moving_most_across_the_top": "the guest", "at_the_end": {"neighbours": {"Ru": {"count": 1, "shortest_Å": 2.68, "mean_Å": 2.68}, "Zr": {"count": 7, "shortest_Å": 2.58, "mean_Å": 2.78}}, "charge_e": null, "moment_μB": 0.0}, "jump_Å": 2.72, "neighbours_left_behind": 5, "other_atoms_that_moved_over_1_Å": [], "band": [[0.0, 0.0], [0.1, 0.1], [0.5, 0.48], [1.5], [2.4, 0.63], [2.7, 0.54], [2.7, 0.49]], "moved_with_spin": false, "rise_in_the_cell's_pressure_from_start_to_top_GPa": 0.19, "estimated_change_at_a_relaxed_volume_eV": {"barrier": 0.01}}}, {"hop": 3, "cell": 2, "between_sites_of": "Zr", "barrier_eV": {"r²SCAN": 0.23, "PBEsol": 0.23, "RPBE": 0.22}, "end_over_start_eV": {"r²SCAN": -0.32, "PBEsol": -0.28, "RPBE": -0.3}, "substitution_energy_eV": {"r²SCAN": 1.79, "PBEsol": 1.78, "RPBE": 1.68}, "binding_to_the_vacancy_eV": {"r²SCAN": -0.16, "PBEsol": -0.11, "RPBE": -0.14}, "activation_over_the_host's_own_atom_eV": {"r²SCAN": 0.05, "PBEsol": 0.02, "RPBE": 0.03}, "barrier_of_the_host's_own_atom_eV": {"r²SCAN": 0.35, "PBEsol": 0.32, "RPBE": 0.33}, "vacancy's_formation_energy_with_no_guest_eV": {"r²SCAN": 3.12, "PBEsol": 3.28, "RPBE": 2.94}, "log10_of_the_hop's_rate_per_s": {"100 °C": {"r²SCAN": 9.8, "PBEsol": 9.8, "RPBE": 9.9, "spread": 0.1}, "400 °C": {"r²SCAN": 11.4, "PBEsol": 11.5, "RPBE": 11.5, "spread": 0.1}}, "in_r²SCAN": {"with_no_vacancy": {"distance_from_the_site_Å": 0.7, "neighbours": {"Ru": {"count": 5, "shortest_Å": 2.37, "mean_Å": 2.55}, "Zr": {"count": 4, "shortest_Å": 2.81, "mean_Å": 2.87}}, "charge_e": null, "moment_μB": 0.0}, "at_the_start": {"neighbours": {"Ru": {"count": 5, "shortest_Å": 2.42, "mean_Å": 2.6}, "Zr": {"count": 3, "shortest_Å": 2.93, "mean_Å": 2.99}}, "charge_e": null, "moment_μB": 0.0, "atoms_near": "Ru 0.34 -1.95 -1.40; Ru -2.50 -0.51 -0.09; Ru -1.57 2.03 0.48; Ru 2.58 0.73 0.06; Ru 1.42 0.74 -2.24; Ru 1.71 -0.25 2.32; Zr 0.53 2.15 1.92; Zr -1.84 0.79 -2.23; Zr 0.35 2.77 -1.20; Zr 2.16 -2.21 0.69; Ru 0.05 -2.38 2.50; Zr -1.55 -3.12 0.42"}, "at_the_top": {"neighbours": {"Ru": {"count": 4, "shortest_Å": 2.37, "mean_Å": 2.53}, "Zr": {"count": 2, "shortest_Å": 2.85, "mean_Å": 2.95}}, "charge_e": null, "moment_μB": 0.0, "atoms_near": "Ru -2.15 -0.30 -0.96; Ru -1.07 2.23 -0.43; Ru 2.25 0.04 1.27; Ru 0.58 -2.11 1.52; Zr 1.07 2.45 0.99; Zr -0.94 -2.85 -0.57; Ru 0.36 0.12 3.08; Ru 1.01 -1.80 -2.54; Zr 2.68 -1.97 -0.26; Ru 3.11 1.00 -0.99; Zr -1.31 0.99 -3.05"}, "moving_most_across_the_top": "the guest", "at_the_end": {"neighbours": {"Ru": {"count": 6, "shortest_Å": 2.42, "mean_Å": 2.55}, "Zr": {"count": 3, "shortest_Å": 2.85, "mean_Å": 3.01}}, "charge_e": null, "moment_μB": 0.0}, "jump_Å": 3.03, "neighbours_left_behind": 7, "other_atoms_that_moved_over_1_Å": [], "band": [[0.0, 0.0], [0.5, 0.09], [1.1, 0.21], [1.7, 0.13], [2.2, -0.02], [2.6, -0.18], [3.0, -0.29]], "moved_with_spin": false, "rise_in_the_cell's_pressure_from_start_to_top_GPa": 0.06, "estimated_change_at_a_relaxed_volume_eV": {"barrier": 0.01}}}, {"hop": 4, "cell": 3, "between_sites_of": "Ru", "barrier_eV": {"r²SCAN": 2.05, "PBEsol": 1.96, "RPBE": 1.87}, "end_over_start_eV": {"r²SCAN": 0.79, "PBEsol": 0.82, "RPBE": 0.71}, "substitution_energy_eV": {"r²SCAN": 0.68, "PBEsol": 0.62, "RPBE": 0.63}, "binding_to_the_vacancy_eV": {"r²SCAN": -0.06, "PBEsol": -0.05, "RPBE": -0.04}, "activation_over_the_host's_own_atom_eV": {"r²SCAN": 0.65, "PBEsol": 0.51, "RPBE": 0.54}, "barrier_of_the_host's_own_atom_eV": {"r²SCAN": 1.46, "PBEsol": 1.49, "RPBE": 1.38}, "vacancy's_formation_energy_with_no_guest_eV": {"PBEsol": 0.85, "RPBE": 0.92}, "log10_of_the_hop's_rate_per_s": {"100 °C": {"r²SCAN": -14.8, "PBEsol": -13.5, "RPBE": -12.4, "spread": 2.4}, "400 °C": {"r²SCAN": -2.2, "PBEsol": -1.5, "RPBE": -0.9, "spread": 1.3}}, "in_r²SCAN": {"with_no_vacancy": {"distance_from_the_site_Å": 0.3, "neighbours": {"Ru": {"count": 3, "shortest_Å": 2.51, "mean_Å": 2.62}, "Zr": {"count": 6, "shortest_Å": 2.65, "mean_Å": 2.8}}, "charge_e": null, "moment_μB": 0.0}, "at_the_start": {"neighbours": {"Ru": {"count": 2, "shortest_Å": 2.42, "mean_Å": 2.43}, "Zr": {"count": 6, "shortest_Å": 2.6, "mean_Å": 2.76}}, "charge_e": null, "moment_μB": 0.0, "atoms_near": "Ru -1.94 1.44 0.13; Ru 0.53 2.34 0.47; Zr -2.16 -1.18 0.84; Zr 2.23 0.53 1.27; Zr -1.66 -0.19 -2.26; Zr 0.82 1.78 -2.01; Zr 0.83 -2.24 1.52; Zr -0.49 0.49 2.80; Zr 2.57 -1.00 -1.70; Zr -0.38 -2.96 -1.64"}, "at_the_top": {"neighbours": {"Zr": {"count": 6, "shortest_Å": 2.56, "mean_Å": 2.74}}, "charge_e": null, "moment_μB": 0.0, "atoms_near": "Zr -1.10 -2.31 0.18; Zr 2.61 -0.20 -0.06; Zr 0.24 2.58 -0.41; Zr -2.57 0.71 -0.38; Zr 1.19 1.17 2.38; Zr -1.03 -0.89 -2.70; Ru 1.19 0.55 -3.03; Zr -2.43 -0.34 2.56"}, "moving_most_across_the_top": "the guest", "at_the_end": {"neighbours": {"Ru": {"count": 1, "shortest_Å": 2.22, "mean_Å": 2.22}, "Zr": {"count": 7, "shortest_Å": 2.7, "mean_Å": 2.8}}, "charge_e": null, "moment_μB": 0.0}, "jump_Å": 3.37, "neighbours_left_behind": 6, "other_atoms_that_moved_over_1_Å": [], "band": [[0.0, 0.0], [0.0, 0.08], [0.1, 0.3], [0.6, 0.78], [1.2, 1.5], [2.0, 2.03], [2.7, 1.63], [3.2], [3.3, 1.05], [3.4, 0.96], [3.4, 0.91]], "moved_with_spin": false, "rise_in_the_cell's_pressure_from_start_to_top_GPa": 0.16, "estimated_change_at_a_relaxed_volume_eV": {"barrier": 0.01}}}], "run_times": ["r²SCAN relaxations and elastic bands in our DFT code, for a hop into a vacancy, 5 runs (99 atoms): 36 to 54 s each on one H100.", "searches for lower electronic states, and single points in r²SCAN, PBEsol and RPBE, in our DFT code, 6 runs (99 to 100 atoms): 42 to 120 s each on one H200.", "a search for paths on the learned potential PET-MAD-S 1.6, 4 runs (99 atoms): 371 to 573 s each on 4 vCPUs (AMD EPYC, Intel Xeon).", "searches for lower electronic states, and single points in r²SCAN, PBEsol and RPBE, in our DFT code, 9 runs (99 to 100 atoms): 47 to 150 s each on one H100.", "r²SCAN relaxations in our DFT code, of a guest on the host's site, 4 runs (100 atoms): 249 to 452 s each on 8 vCPUs (AMD EPYC 9755).", "r²SCAN relaxations and elastic bands in our DFT code, for a hop into a vacancy, 3 runs (99 atoms): 30 to 33 s each on one H200.", "r²SCAN relaxation of an element's crystal in our DFT code, 3 runs (2 atoms): 7 to 12 s each on 8 vCPUs (AMD EPYC).", "PBEsol relaxation of an element's crystal in our DFT code, 3 runs (2 atoms): 6 to 9 s each on 8 vCPUs (AMD EPYC).", "RPBE relaxation of an element's crystal in our DFT code, 3 runs (2 atoms): 6 to 9 s each on 8 vCPUs (AMD EPYC)."]}